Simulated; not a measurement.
{"formula": "AuIn2Ga", "space_group": "R3m", "property": "electric field gradients and quadrupole couplings", "method": {"name": "r²SCAN", "program": "dft", "known_error": "These runs use's own PAW data, which differ from the ground state's."}, "notes": ["The gradients are for atoms at rest. Vzz is the tensor's principal value of largest size. A coupling is the size of eQVzz/h, for the isotope's tabulated quadrupole moment Q (Stone, IAEA, INDC(NDS)-0833, 2021). A site's number counts its element's sites in the structure's order.", "Spin–orbit coupling is left out, which can move the gradients at and beside Au and In. In our tests it moved some heavy elements' by next to nothing, and Bi's in Bi₂Se₃ by over half."], "caution": "Some of these results are doubtful; see the notes after them.", "structure": {"cell": {"a": 4.496, "c": 16.047}, "sites": [["Au", "3a", 0, 0, 0], ["In", "3a", 0, 0, 0.397], ["In", "3a", 0, 0, 0.59], ["Ga", "3a", 0, 0, 0.1687]], "relaxed_in": "r²SCAN", "starting_structure": "a calculated one from the Alexandria database"}, "values": {"sites": {"Au": {"Vzz_1e21_V_per_m2": 9.34, "asymmetry": 0.0, "Vzz_axis": "along c (towards a neighbouring Ga)", "isotope": "197Au", "quadrupole_coupling_size_MHz": 124, "highest_NQR_line_MHz": 61.8}, "In1": {"Vzz_1e21_V_per_m2": 5.11, "asymmetry": 0.0, "isotope": "115In", "quadrupole_coupling_size_MHz": 95.4, "highest_NQR_line_MHz": 15.9}, "In2": {"Vzz_1e21_V_per_m2": 4.13, "asymmetry": 0.0, "isotope": "115In", "quadrupole_coupling_size_MHz": 77.2, "highest_NQR_line_MHz": 12.9}, "Ga": {"Vzz_1e21_V_per_m2": -1.97, "asymmetry": 0.0, "isotope": "69Ga", "quadrupole_coupling_size_MHz": 8.16, "highest_NQR_line_MHz": 4.08}}}, "ground_state": {"method": "r²SCAN", "program": "dft", "energy_above_hull_meV_per_atom": 135, "magnetic_order": "none"}, "notes_on_the_results": {"notes": ["By Löwdin's projections in the DFT code, Au's d orbitals hold 9.61 electrons, and dxy + dx²−y² − (dxz + dyz)/2 − dz² is −0.01, with z along the axis of Vzz. These counts move charge from anions to cations, so they compare only between sites with like neighbours, and to about 0.03 electron. A positive imbalance makes Vzz more positive, but uneven p orbitals, which aren't counted, often outweigh it.", "The gradient at Au is less sure than the known error says. Those of linear gold(I) were 11 to 38% too small, and those of square-planar gold(III) up to 1.9 mm/s off, most of all where the measured one is near zero.", "At In1, In2 and Ga, a coarser mesh of k-points may change the gradient by up to a quarter, or by 0.04 × 10²¹ V/m² where it is small."]}, "run_times": {"this_property": ["r²SCAN single point with electric field gradients (4 atoms, 12,800 k-points): 2.9 min on 4 vCPUs (Intel Xeon).", "r²SCAN single point with electric field gradients on a coarser k-mesh as a check (4 atoms, 5,324 k-points): 69 s on 4 vCPUs (Intel Xeon).", "r²SCAN single point (4 atoms, 2,560 k-points): 59 s on 4 vCPUs (Intel Xeon).", "Together these used 20 vCPU-minutes."]}}